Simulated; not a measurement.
{"formula": "Li2TaNbO6", "space_group": "R3", "property": "phonon-limited carrier mobility", "of": {"carriers": "electrons"}, "method": {"name": "Iterated Boltzmann equation with all phonons and electron–phonon matrix elements in PBEsol at the structure given, dipoles and quadrupoles included, on bands that our own script fitted to HSE06's, with spin–orbit coupling in the bands but not in the permittivities", "program": "ABINIT 10.8.3, and our DFT code for HSE06's bands", "known_error": "It leaves out defects and polarons, and in our tests on oxides of early transition metals, for KTaO₃'s and anatase's electrons, it gave five and eight times the measured mobilities."}, "notes": ["The mobility is the ordered model's. Order can split the bands' edges, and scattering by disorder is left out, so the disordered alloy's may be several times lower.", "The conductivity mass is the harmonic mean over three axes.", "Values without an axis are means over directions.", "The acoustic phonons' share is that of the resistivity's mean over directions, on the coarser mesh of wavevectors.", "The remaining notes are on the crystal's structure and ground state.", "In a wide-gap oxide of Ti, V, Nb, Ta, Mo or W, the gap in r²SCAN is typically 0 to 15% below the measured edge of absorption, by our tests."], "caution": "Some of these results are doubtful; see the notes after them.", "values": {"drift_mobility_300K_cm2_per_V_s": 6.9, "drift_mobility_by_axis_300K_cm2_per_V_s": {"a": 5.6, "c": 9.3}, "weighted_mobility_300K_cm2_per_V_s": 85, "diffusion_coefficient_300K_cm2_per_s": 0.18, "momentum_relaxation_time_300K_fs": 6.8, "acoustic_branches_share_of_resistance_to_nearest_5_percent": 5, "conductivity_mass_300K_in_electron_masses": 1.7, "conductivity_mass_by_axis_300K_in_electron_masses": {"a": 2.2, "c": 1.2}, "density_of_states_mass_of_all_valleys_300K_in_electron_masses": 5.3, "effective_density_of_states_300K_1e19_per_cm3": 31, "modelled_seebeck_coefficient_at_1e18_per_cm3_300K_microvolt_per_K": -640, "modelled_highest_power_factor_300K_microwatt_per_cm_K2": 7.1, "electronic_permittivity": 4.5, "static_permittivity": 36.2, "highest_phonon_energy_meV": 109}, "structure": {"cell": {"a": 5.136, "c": 13.84}, "sites": [["Li", "3a", 0, 0, 0], ["Li", "3a", 0, 0, 0.4965], ["Ta", "3a", 0, 0, 0.7152], ["Nb", "3a", 0, 0, 0.2159], ["O", "9b", 0.0456, 0.3437, 0.7814], ["O", "9b", 0.0466, 0.7029, 0.2817]], "relaxed_in": "r²SCAN", "starting_structure": "an ordered model of a disordered alloy, made by putting other elements into a structure from the Materials Project or the Crystallography Open Database and relaxing it with the learned potential PET-OMat"}, "ground_state": {"method": "r²SCAN", "program": "our DFT code", "energy_above_hull_meV_per_atom": 2, "magnetic_order": "none"}, "notes_on_the_results": {"notes": ["The mobility isn't shown to be converged with the carriers' mesh of wavevectors.", "The conductivity mass isn't shown to be converged with the carriers' mesh of wavevectors.", "Of the electrons, 34% lie in six valleys near k = (0.17, 0.42, 1) in the cell's reciprocal vectors and 66% in one valley at Γ (5 meV further from the gap). The valleys' places and number are PBEsol's. HSE06 can misplace one valley against another by 0.1 eV, which could change the mobility severalfold.", "The permittivities are PBEsol's, with its gap widened by 1.51 eV, as much as HSE06 widens it between PBEsol's edges. With so large a part from the lattice, this calculation tends to overstate the static permittivity, sometimes twofold or more. 1/ε∞ − 1/ε₀, together with the polar phonons' energy, sets how strongly those of long wavelength scatter. The polar phonons that scatter most may lie below the highest. At shorter wavelengths the scattering keeps more of PBEsol's own screening.", "The Seebeck coefficient and the power factor are from a model with these carriers alone, in which the conductivity is a power of the energy, fitted to the Boltzmann equation's solution. The power factor is the highest within the doping that the model covers, at about 2 × 10²⁰ per cm³. The model leaves out scattering by dopants, screening by their carriers, and phonon drag. In our tests on 19 samples of seven crystals, within the doping that it covers, the model gave 0.3 to 1.4 times the measured Seebeck coefficients, and typically 0.8 times. It gave 1.2 to 6 times four measured power factors. Whether a crystal with so wide a gap can be doped that far isn't calculated.", "With PBEsol's own bands (conductivity mass 1.8 mₑ) and electronic permittivity (5.2), the mobility would be about the same. With a third as many wavevectors for the carriers, the mobility is 10% higher, so a finer mesh would probably lower it further. That is for the mean. The coarser mesh gives 6 in the basal plane and 11 along c.", "The mesh has fewer than about 80 wavevectors in each valley of the kind that probably carries most of the current, so the masses and the mobility are rough. The carriers' mesh leaves some of these values rough, and a second run, on a finer one, gave no result that could be used.", "The electrons are scattered so strongly that they may be trapped as polarons and hop. Their mobility would then be far lower than the one calculated."]}, "run_times": {"this_property": ["ABINIT, PBEsol search for band valleys with its ground state (10 atoms, bands with spin–orbit coupling): 50 min on 32 vCPUs (AMD EPYC).", "ABINIT, PBEsol DFPT electron–phonon coupling with its ground state and iterative Boltzmann mobilities (10 atoms, 3×3×3 q-mesh, k-meshes up to 14×14×14 near the band edge, bands with spin–orbit coupling): 13 h on 60 vCPUs (Intel Xeon).", "ABINIT, PBEsol DFPT electron–phonon coupling with its ground state and iterative Boltzmann mobilities, unfinished (10 atoms, 3×3×3 q-mesh, bands with spin–orbit coupling): 20 h on 60 vCPUs (Intel Xeon)."]}}